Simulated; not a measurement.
{"formula": "BaV6O11", "space_group": "Cmcm", "property": "core-level shift in X-ray photoemission", "of": {"line": "O 1s", "reference": "IrO₂, in space group 136"}, "method": {"name": "r²SCAN without a U or spin–orbit coupling, with a core electron lifted to the Fermi level on one atom in a supercell of 108 atoms, and the valence electrons relaxed (ΔSCF). Our own script subtracts the reference crystal's result", "program": "VASP 6.6.1", "known_error": "Our only tests on magnets were ten lines of Fe, Co, Ni, NiO, Co₃Sn₂S₂, CuBi₂O₄ and VN (to which r²SCAN gives moments), of which divalent Cu's lay 1.5 eV below the measured one, and the others from 0.7 below to 0.4 above, while in ionic oxides without moments most lines were about 1 eV too high."}, "notes": ["A positive shift is a higher binding energy than the reference's. The initial-state part is from the level's depth in the ground state, and the screening part is positive where the hole is screened less well than in the reference. Satellites, vibrations and surfaces are left out.", "The level's depth is from the crystal's own cell, and the screening part from two runs of the supercell with the same settings, with the hole and without. There the hole's atom is a species of its own, and the others may have softer PAW files.", "The reference was calculated at its measured structure.", "The remaining notes are on the crystal's structure and ground state.", "In our tests on oxides, the gap in r²SCAN with a U missed measured ones by 0.5 eV on average, and was about as often too wide as too narrow.", "r²SCAN+U can choose the wrong magnetic order, or give one to a crystal that really has none.", "With a U, an order of the d orbitals can distort a crystal far more than it really does."], "caution": "Some of these results are doubtful; see the notes after them.", "structure": {"cell": {"a": 5.801, "b": 10.159, "c": 13.315}, "sites": [["Ba", "4c", 0, 0.1692, 0.25], ["V", "4a", 0, 0, 0], ["V", "4c", 0, 0.834, 0.25], ["V", "8d", 0.25, 0.25, 0], ["V", "8f", 0, 0.4965, 0.6469], ["O", "4c", 0, 0.6529, 0.25], ["O", "8f", 0, 0.1716, 0.5847], ["O", "8f", 0, 0.3262, 0.0765], ["O", "8g", 0.2212, 0.4279, 0.25], ["O", "16h", 0.2429, 0.0885, 0.0783]], "relaxed_in": "r²SCAN+U (U = 1 eV on V)", "starting_structure": "a calculated one from the Materials Project"}, "values": {"binding_energy_shift_eV": null, "counted_from": "the Fermi level", "reference_counted_from": "the Fermi level"}, "ground_state": {"method": "r²SCAN+U", "program": "our DFT code", "energy_above_hull_meV_per_atom": 10, "magnetic_order": "ferromagnetic"}, "notes_on_the_results": {"notes": ["A magnetic oxide or halide that has no gap here may be a false metal, whose orbitals can rearrange throughout the supercell once the hole lowers the symmetry, and so make the hole too cheap. In a cell of 36 atoms a hole's cost differs by 0.66 eV, for that reason or another, so these numbers aren't counted as this crystal's values.", "These are the figures that aren't counted. O1: 530.34 eV, which is 0.34 higher than in IrO₂: −0.93 from the level's depth in the ground state, and +1.28 from the screening of the hole. O2: 529.76 eV, which is 0.24 lower than in IrO₂: −0.52 from the level's depth in the ground state, and +0.28 from the screening of the hole. O3: 529.33 eV, which is 0.67 lower than in IrO₂: −0.99 from the level's depth in the ground state, and +0.32 from the screening of the hole. O4: 529.63 eV, which is 0.37 lower than in IrO₂: −0.91 from the level's depth in the ground state, and +0.54 from the screening of the hole. O5: 529.45 eV, which is 0.55 lower than in IrO₂: −0.87 from the level's depth in the ground state, and +0.32 from the screening of the hole. Their mean over the atoms is 529.60 eV, which is 0.40 lower than in IrO₂: −0.84 from the level's depth in the ground state, and +0.44 from the screening of the hole.", "The spins were started in the crystal's ferromagnetic order, but without its U. The reference, IrO₂, is calculated with no moments allowed, so any shift includes what the moments themselves do. With the hole, the moments of other atoms changed markedly, which they may have no time to do in photoemission, so the energy may be too low.", "Its ground state has a gap, but any that it has in VASP's r²SCAN is too narrow to be told from none on this mesh, so it is treated as a metal.", "The remaining notes are on the crystal's structure and ground state.", "The crystal's relaxation began in space group P6_3/mmc with 36 atoms in the primitive cell, and didn't keep that symmetry."]}, "run_times": {"this_property": ["VASP, r²SCAN ground state with its core levels, 2 runs: 61 s (6 atoms, 1,408 k-points) and 29 min (36 atoms, 147 k-points, spin-polarised) on 16 vCPUs.", "VASP, r²SCAN ΔSCF core-level binding energy from a ground state and a core-hole run, 11 runs: from 15 min (48 atoms, 75 k-points) to 2.9 h (108 atoms, 3×3×3 k-mesh, spin-polarised) on 16 vCPUs, summing to 14 h.", "Together these used 231 vCPU-hours.", "Its runs, timed or not, include those on its reference."]}}